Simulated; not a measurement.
{"formula": "Rh2PdSi", "space_group": "P4/mmm", "property": "orbital make-up of the electronic states", "method": {"name": "r²SCAN, with Löwdin's projections of the states", "program": "our DFT code", "known_error": "In our tests on 61 crystals, our DFT code and VASP agreed within 0.05 eV on a centre and 1 point on a share nine times in ten, but another choice of orbitals often changes a share by 10 to 60% of itself, and typically moves a centre by 0.1 eV, or by 0.3 for an early metal's d and 0.7 for a metal's p."}, "notes": ["Our DFT code projects the states on free atoms' orbitals, made orthogonal by Löwdin's method, and our own script averages over energy, so counts and shares are approximate.", "A shell's centre is the mean energy of the middle 80% of its filled states, over all its element's atoms, and its marks are the means around their 10% and 90% points. Its count includes its share of the bonds, so a formally empty shell has one too.", "Energies are from the Fermi level, and states are counted down to −12 eV, or −17 for Si 3p. A shell may have gaps between its marks, so its centre is a mean and needn't be a level. Weight in a distant band can pull a mark far out, and the centre too.", "Densities of states are of both spins, and are converged to about 5%, except beside narrow peaks and in dips. Those at the Fermi level are averaged over about 0.1 eV, so beside a steep edge they take in its tail.", "The rest of the states lies in shells that aren't named, such as most elements' outer s, or in no orbital, as between the atoms. Most metals' empty p shells aren't projected on, so their neighbours' counts and shares take in part of that weight."], "values": {"filled_shells": {"Rh 4d": {"electrons_per_atom": 8.4, "centre_eV": -3.04, "lower_mark_eV": -5.8, "upper_mark_eV": -0.7}, "Pd 4d": {"electrons_per_atom": 9.3, "centre_eV": -2.49, "lower_mark_eV": -4.5, "upper_mark_eV": -0.6}, "Si 3p": {"electrons_per_atom": 2.5, "centre_eV": -5.38, "lower_mark_eV": -8.8, "upper_mark_eV": -1.9}}, "states_at_the_fermi_level_per_eV_per_atom": 0.72, "mean_states_per_eV_per_atom_in_ranges_from_the_fermi_level": {"−1.5 to 0 eV": 1.08, "−0.3 to 0 eV": 0.85, "0 to 0.3 eV": 0.66, "0 to 1.5 eV": 0.43}, "shares_at_the_fermi_level_percent": {"Rh 4d": 60, "Pd 4d": 29, "Si 3p": 4, "the rest": 7}, "states_at_the_fermi_level_per_eV_per_atom_of_its_element": {"Rh 4d": 0.86, "Pd 4d": 0.83, "Si 3p": 0.11}}, "structure": {"cell": {"a": 2.818, "c": 6.829}, "sites": [["Rh", "2g", 0, 0, 0.2942], ["Pd", "1c", 0.5, 0.5, 0], ["Si", "1d", 0.5, 0.5, 0.5]], "relaxed_in": "r²SCAN", "starting_structure": "a calculated one from the Alexandria database"}, "ground_state": {"method": "r²SCAN", "program": "our DFT code", "energy_above_hull_meV_per_atom": 79, "magnetic_order": "none"}, "notes_on_the_results": {"notes": ["Within 1.5 eV of the Fermi level the density of states, per eV and atom and averaged over about 0.1 eV, is highest (1.43) at −0.40 eV. Within 1.5 eV of the Fermi level it is lowest (0.31) at +1.30 eV."]}, "run_times": {"this_property": ["Our DFT code, r²SCAN single point with density of states (4 atoms, 845 k-points, 5,290-point k-mesh for the density of states): 30 s on 4 vCPUs (Intel Xeon)."]}}